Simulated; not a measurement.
{"property": "formation energy and charge levels of a defect in a 2D semiconductor or insulator", "host": "monolayer WTe₂ (2H)", "formula": "WTe2", "defect": "an adatom of Pt", "symbol": "Pt_ad", "series": ["Adatoms on monolayer WTe₂, with what is put in changing", "Monolayers with Pt as an adatom, with the host changing"], "method": "Plane-wave PAW DFT in our DFT code, on a free-standing monolayer that repeats only in its plane, with no symmetry and no vibrations. r²SCAN+rVV10 made 104 rough relaxations in a cell of 36 sites at one k-point, from different sites, remade bonds, random moves and net spins, and from the lowest neutral shapes among 120 relaxations in a learned potential. The search had no starts from the learned potential PET-MAD. In 3,051 other cases its starts gave a neutral form over 0.1 eV (4% of a typical gap) below the other first starts' in 1.0%, and such a form of another defect in 2.4%. That test covered only neutral states. r²SCAN+rVV10 relaxed the lowest few at each charge in the main cell of 108 sites at Γ, and HSE06, which has no dispersion here, relaxed the lowest few of those, and each charge's shape at the next. r²SCAN+rVV10 also tried HSE06's lowest. rev-vdW-DF2 relaxed only r²SCAN+rVV10's lowest, or failing that HSE06's. Each of these three functionals has its own lattice, which is held. Forces were brought under 0.025 eV/Å. The charges from −2 to +2 were tried. The screened hybrid is a single point on HSE06's structure. It is r²SCAN with a share of exact exchange that follows the sheet's calculated screening, from 5% at short range to 100% at long range. Spin–orbit coupling is only in the values that name it, which are single points with any moment along the normal. Each listed charge's lowest state in the main cell was tested by our DFT code's search for lower electronic states. A charged cell is corrected to a lone defect by our own form of the dielectric-slab correction (after Komsa and others, Phys. Rev. X 4, 031044), with r²SCAN+rVV10's static polarisabilities and the far atoms' potentials.", "lab_check_and_known_error": "This kind missed its lab check for levels, sites and ionisation energies, and passed it for the type of doping. The levels were measured by tunnelling in Mo and W dichalcogenides on substrates, while these sheets are free, and are themselves uncertain by 0.1 to 0.35 eV. With spin–orbit shifts added, HSE06's one-electron levels missed 21 measured depths by 0.30 eV on average (14% of the gap, against a mark of 10%), mostly by being shallower, and ordered 87% of clearly different pairs rightly. Its charge transition levels missed 12 by 0.29 eV (15%), the screened hybrid's by 0.27 (14%), and both ordered only 55% rightly. HSE06 had the measured type of doping in 24 of 26 cases, and the site, shape or spin in 10 of 14, some of them measured on thicker crystals, and two hosts' ionisation energies missed by 3% on average. Before doubtful measurements were set aside those were 25 of 29, 10 of 15 and, for three hosts, 6%. No formation energy was checked against a measurement. In r²SCAN+rVV10, and mostly in Mo and W dichalcogenides, a cell about twice as large moved formation energies and levels by 0.02 eV on average (under 1% of the mean energy or gap), though a shallow carrier's can move by 0.2. In that functional VASP repeated 49 formation energies to 0.02 eV on average (0.7% of their mean size), and 99 levels to under 0.01 eV (0.3% of the gap). In 59 cases from across this kind, a search with three times the starts found an HSE06 state that was over 0.1 eV lower (4% of a typical gap) at 10 of 195 charges, by up to 0.85 eV, though at none in a Mo or W dichalcogenide.", "definitions": "A defect counts as named while its guests stay near their sites and no other atom leaves its own by most of a bond. Other defects of the same atoms, such as swaps, weren't searched in full. Charge transition levels are thermodynamic, between the lowest shapes and spins found at each charge, and include the weakly screened energy of charging a sheet in vacuum. Of the band gaps, only the screened hybrid's and G₀W₀'s have that energy too, so a level just beyond another method's edge (a negative depth) can be inside a free sheet's gap. The screened hybrid's depths can be a few tenths of an eV too large, as its gap is mostly wider than G₀W₀'s and lacks spin–orbit coupling. A substrate or a dielectric would narrow the gap, and make donors and acceptors shallower. A carrier spreads over the cell if its mean weight on the outer half of the atoms is over 60% of that on all. A charge that is only such a carrier isn't counted, and a method that doesn't hold a charge has no value for its levels. A defect that is positive at mid-gap acts as a donor, and one that is negative as an acceptor, while a neutral one may still be a deep trap. There two charges are given where a level lies within 0.1 eV, and a neutral defect's spread carrier counts as given up. The screening length is 2π times the in-plane polarisability. One-electron levels are Kohn–Sham eigenvalues above that method's valence band, aligned by the far atoms with no charge correction. They're among the ten bands on either side of the last filled one, less those that spread over the cell. Without spin or spin–orbit coupling each holds two electrons. HSE06's solid reservoirs have r²SCAN+rVV10's cells, which are scaled to its own minimum unless they hold layers, chains or molecules. In a limit that is rich in one of the host's elements, the monolayer sets the other's, and no further compound is considered. A method in which the monolayer is unstable against its elements has no such limits. Heights count from the bent sheet, and nearest atoms are in Å from the defect's middle, with z along the normal. Moments are Hirshfeld's. A small v is a vacancy.", "notes": ["This semiconducting 2H form of WTe₂ is metastable. In r²SCAN+rVV10 the 1T′ monolayer is 0.12 eV lower for each formula unit.", "HSE06 suits metals poorly, so its formation energies that rest on metallic Pt are less sure, though the levels don't rest on that. In HSE06, r²SCAN+rVV10 and rev-vdW-DF2 that metal has a cohesion of about 4.9, 6.1 and 5.9 eV an atom.", "At the charge +2, r²SCAN+rVV10 didn't hold a further hole at the defect.", "At the charge +1, r²SCAN+rVV10 didn't hold a further hole at the defect.", "At the charge -2, r²SCAN+rVV10 didn't hold a further electron at the defect, though a run held it with the same atoms as another defect."], "host_values": {"lattice_constants_Å": {"HSE06": [3.52], "r²SCAN+rVV10": [3.538], "rev-vdW-DF2": [3.541]}, "bonds_in_HSE06_Å": {"W–Te": [2.71]}, "band_gap_eV": {"HSE06": 1.53, "screened hybrid": 1.9, "r²SCAN+rVV10": 1.18, "rev-vdW-DF2": 1.1, "r²SCAN+rVV10 with spin–orbit coupling": 0.86, "G₀W₀ from r²SCAN, on HSE06's structure": 1.71}, "valence_band_from_the_vacuum_eV": {"HSE06": -5.0, "screened hybrid": -5.2, "r²SCAN+rVV10": -4.88, "rev-vdW-DF2": -4.9, "r²SCAN+rVV10 with spin–orbit coupling": -4.59}, "static_screening_length_in_r²SCAN+rVV10_Å": 61.4, "carriers_trapped_by_the_perfect_sheet": {"about": "In the same cells and methods, the sheet with no defect was searched for a pair of holes or of electrons that traps itself, from joined atoms and broken bonds, and in HSE06 for a single carrier, from a few distortions. A positive depth means that they are lower trapped than in the band, and a negative one that the state is metastable. No barrier to trapping was calculated, and none of this was checked against a measurement.", "states": [{"carriers": "an electron", "structure_in_HSE06": "No bond is made or broken. The largest moment is 0.49 μB, on W.", "transition": "(0/-1)", "below_the_conduction_band_eV": {"HSE06": -0.28, "screened hybrid": -0.08}}]}, "formation_energy_eV_per_formula_unit": {"HSE06": -0.39, "r²SCAN+rVV10": 0.01, "rev-vdW-DF2": 0.06}}, "formation_energy_when_neutral_eV": {"from fcc Pt": {"HSE06": 2.2, "r²SCAN+rVV10": 2.67, "rev-vdW-DF2": 2.55}}, "energy_released_as_the_free_neutral_atom_joins_the_sheet_eV": {"HSE06": 2.66, "r²SCAN+rVV10": 3.43, "rev-vdW-DF2": 3.35}, "charge_with_the_Fermi_level_at_mid_gap": {"HSE06": "0", "screened hybrid": "0", "r²SCAN+rVV10": "0", "rev-vdW-DF2": "0"}, "charges_stable_within_the_gap": {"HSE06": [0], "screened hybrid": [0]}, "charge_transition_levels": [{"transition": "(0/-1)", "caution": "Some of these results are doubtful; see the notes after them.", "from_the_vacuum_eV": {"HSE06": -3.02, "screened hybrid": -3.1, "r²SCAN+rVV10": -3.12, "rev-vdW-DF2": -3.35, "r²SCAN+rVV10 with spin–orbit coupling": -3.09}, "above_the_valence_band_eV": {"HSE06": 1.98, "screened hybrid": 2.1, "r²SCAN+rVV10": 1.76, "rev-vdW-DF2": 1.55, "r²SCAN+rVV10 with spin–orbit coupling": 1.5}, "below_the_conduction_band_eV": {"HSE06": -0.45, "screened hybrid": -0.2, "r²SCAN+rVV10": -0.58, "rev-vdW-DF2": -0.45, "r²SCAN+rVV10 with spin–orbit coupling": -0.64}, "notes_on_the_results": {"caution": ["In HSE06 and the screened hybrid the perfect sheet's own level for trapped electrons is deeper than this one or within 0.2 eV of it, so in this step the defect holds them little better, if at all. At the charge -1 the carrier is lower when spread over the cell in HSE06 and r²SCAN+rVV10, where a higher state that holds it is counted."]}}], "agreement_of_the_methods": "HSE06, r²SCAN+rVV10 and rev-vdW-DF2 agree on the sign of the formation energy from the elements, and span 0.47 eV, or 18% of the largest. HSE06, screened hybrid, r²SCAN+rVV10 and rev-vdW-DF2 agree on its charge at mid-gap. From the vacuum, the 4 functionals' (0/-1) levels span 0.33 eV, or 22% of HSE06's gap.", "states": [{"charge": 0, "method": "HSE06", "net_spin_μB": 0, "structure": "One Pt lies 1.15 Å beyond the sheet's outer plane of atoms, in line with a site of W along the normal, with 3 Te at 2.53 Å and 1 W at 2.83 Å.", "Bader_charges_e": ["Pt -0.53"], "one_electron_levels_in_the_gap_eV": {"HSE06": [], "r²SCAN+rVV10 with spin–orbit coupling": []}, "nearest_atoms": ["Pt 0.00 0.00 3.05", "Te 1.96 -1.13 1.93", "Te -1.96 -1.14 1.93", "Te 0.00 2.27 1.93", "W 0.00 0.00 0.22"], "next_states_found": [{"higher_by_eV": {"HSE06": 0.49}, "net_spin_μB": 0, "structure": "One Pt lies 1.68 Å beyond the sheet's outer plane of atoms, in a hollow, with 3 Te at 2.62 Å."}]}, {"charge": -1, "method": "HSE06", "net_spin_μB": 1, "structure": "One Pt lies 1.74 Å beyond the sheet's outer plane of atoms, in a hollow, with 3 Te at 2.63 Å.", "largest_moments_μB": ["Pt 0.23", "W 0.20", "W 0.20", "W 0.19"], "Bader_charges_e": ["Pt -0.58"], "one_electron_levels_in_the_gap_eV": {"HSE06": ["1.03: up, filled, 42% on W, 33% on Te, 25% on Pt", "0.09 (×2): down, filled, 39% on Pt, 31% on W, 30% on Te", "1.52: down, empty, 44% on W, 36% on Te, 20% on Pt"], "r²SCAN+rVV10 with spin–orbit coupling": ["0.58: filled", "0.85: empty"]}, "charge_correction_eV": 0.71, "nearest_atoms": ["Pt 0.00 0.00 3.57", "Te 1.75 1.01 1.88", "Te 0.00 -2.02 1.88", "Te -1.75 1.01 1.88", "W 1.75 -1.01 0.04", "W 0.00 2.02 0.04", "W -1.75 -1.01 0.04"]}], "lowest_neutral_shapes_of_the_search": [{"method": "r²SCAN+rVV10, roughly, in the small cell", "above_the_lowest_eV": 0.0, "net_spin_μB": 0, "structure": "One Pt lies 1.10 Å beyond the sheet's outer plane of atoms, in line with a site of W along the normal, with 3 Te at 2.51 (×2) and 2.53 Å and 1 W at 2.80 Å."}, {"method": "r²SCAN+rVV10, roughly, in the small cell", "above_the_lowest_eV": 0.53, "net_spin_μB": 0, "structure": "One Pt lies 1.61 Å beyond the sheet's outer plane of atoms, in a hollow, with 3 Te at 2.60 Å."}, {"method": "r²SCAN+rVV10, roughly, in the small cell", "above_the_lowest_eV": 0.86, "net_spin_μB": 0, "structure": "One Pt lies 2.14 Å beyond the sheet's outer plane of atoms, in line with a site of Te along the normal, with 1 Te at 2.36 Å."}], "run_times": ["r²SCAN+rVV10 single point in our DFT code (36 atoms): 15 s on 4 vCPUs (AMD EPYC).", "r²SCAN+rVV10 rough relaxations of the search, up to eight in turn, in our DFT code, 18 runs (37 atoms): 161 to 1,475 s each on 4 vCPUs (AMD EPYC 9755).", "relaxations with a learned potential, and not DFT (37 atoms): 3 s on one shared H100.", "r²SCAN+rVV10 single point in our DFT code, 4 runs (108 to 109 atoms): 69 to 508 s each on 16 vCPUs (AMD EPYC, AMD EPYC 9755).", "r²SCAN+rVV10 relaxation in our DFT code, 9 runs (109 atoms): 218 to 1,249 s each on 16 vCPUs (AMD EPYC 9755, Intel Xeon 6975P-C).", "HSE06 single point in our DFT code (108 atoms): 13 s on one H100.", "HSE06 relaxation in our DFT code, 5 runs (109 atoms): 16 to 93 s each on one H100.", "HSE06 search for a lower electronic state in our DFT code, 2 runs (109 atoms): 50 to 62 s each on one H100.", "r²SCAN+rVV10 search for a lower electronic state in our DFT code, 2 runs (109 atoms): 1,202 to 2,006 s each on 16 vCPUs (AMD EPYC 9755).", "screened hybrid single point in our DFT code (108 atoms): 39 s on one H200.", "screened hybrid single point with a search for a lower electronic state in our DFT code, 2 runs (109 atoms): 71 to 208 s each on one H100.", "rev-vdW-DF2 single point in our DFT code (108 atoms): 26 s on 16 vCPUs (AMD EPYC).", "rev-vdW-DF2 relaxation with a search for a lower electronic state in our DFT code, 2 runs (109 atoms): 187 to 533 s each on 16 vCPUs (AMD EPYC 9755).", "r²SCAN+rVV10 spin–orbit single point in our DFT code (108 atoms): 17 s on one H200.", "r²SCAN+rVV10 spin–orbit single point with a search for a lower electronic state in our DFT code, 2 runs (109 atoms): 30 to 79 s each on one H100."]}